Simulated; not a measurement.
{"formula": "KZnAs", "space_group": "P-6m2", "property": "Bader charges", "method": {"name": "r²SCAN+rVV10, with Bader's analysis of the density", "program": "our DFT code", "known_error": "In our tests on over 100 crystals, our DFT code's and VASP's mean charges of an element differed by 0.01 e in the median, and by about 0.3 e at most, in perchlorates, where our DFT code's match a calculation with all the electrons."}, "notes": ["A Bader charge is not an oxidation state: in a salt it's usually smaller, and in an alloy it also counts how the atoms share the space.", "Our own script averages the atoms' charges, and gives any maximum of the density on a bond between two like atoms of a non-metal or metalloid to those atoms.", "The remaining notes are on the crystal's structure and ground state.", "A real form can lie above another if it is made at high pressure or temperature. DFT can also misrank two forms, as r²SCAN puts rutile above anatase, and hcp Co above bcc."], "caution": "The crystal's structure or ground state is in some doubt; see the notes after the results.", "values": {"mean_charges_e": {"K": 0.77, "Zn": 0.35, "As": -1.12}, "mean_basin_volumes_Å3": {"K": 21.9, "Zn": 20.2, "As": 35.4}}, "structure": {"cell": {"a": 4.185, "c": 5.116}, "sites": [["K", "1a", 0, 0, 0], ["Zn", "1d", "1/3", "2/3", 0.5], ["As", "1f", "2/3", "1/3", 0.5]], "relaxed_in": "r²SCAN+rVV10", "starting_structure": "a calculated one from the Materials Project"}, "ground_state": {"method": "r²SCAN+rVV10", "program": "our DFT code", "energy_above_hull_meV_per_atom": 10, "magnetic_order": "none"}, "notes_on_the_results": {"notes": ["The remaining notes are on the crystal's structure and ground state.", "The crystal lies 10 meV per atom above another structure of this formula, a measured one (COD 7221178) in space group P6_3/mmc.", "At its size, the gap in r²SCAN+rVV10 is typically 20 to 40% too narrow, by our tests, and can be under half the real one."]}, "run_times": {"this_property": ["Our DFT code, r²SCAN+rVV10 single point with Bader charges (3 atoms, 648 k-points): 8 s on 4 vCPUs (AMD EPYC)."]}}